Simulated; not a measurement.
{"formula": "BaMgZn2Ga2", "space_group": "P-3m1", "property": "relaxed structure and formation energy", "method": {"name": "r²SCAN", "program": "dft", "known_error": "On alloys and other crystals with few anions or none in our tests, it missed measured formation enthalpies by 0.05 eV per atom and volumes by 1.5% on average. Its competing phases and elements may have used any of our builds. Put on one zero, their energies agreed within 0.13 meV per atom in nine of ten, but about one magnetic run in fifty ended in another state."}, "notes": ["A learned potential took the relaxation's first steps, and DFT finished it. No distortion of lower symmetry was looked for, except any that an order of spins or orbitals brings, so the crystal may be unstable against one.", "The hull is built from a list of measured and predicted phases of these elements, in the same method. Most of those were relaxed by a learned potential and then loosely by DFT, which in a few left the potential's cell as it was.", "The states at the Fermi level are averaged over about 0.1 eV.", "Our list of phases has no other structure of this formula, so none was compared."], "values": {"formation_energy_eV_per_atom": -0.343, "energy_above_hull_meV_per_atom": 28, "cohesive_energy_eV_per_atom": 2.4, "band_gap_eV": 0.0, "states_at_fermi_level_per_eV_per_atom": 0.42, "unenhanced_sommerfeld_coefficient_mJ_per_K2_per_mol_of_atoms": 0.99, "density_g_per_cm3": 5.4, "volume_Å3_per_atom": 22.12, "magnetic_order": "none", "dimensions_of_bonding": 3, "is_polar": false, "nearest_neighbours_Å": {"Zn–Ga": 2.55, "Mg–Zn": 2.9, "Ba–Ga": 3.49}, "neighbours": {"Ba": "6 Ga at 3.49 Å and 6 Zn at 3.60 Å", "Mg": "6 Zn at 2.90 Å and 6 Ga at 2.98 Å", "Zn": "4 Ga (3 at 2.55 and 1 at 2.96 Å), 3 Mg at 2.90 Å and 3 Ba at 3.60 Å", "Ga": "4 Zn (3 at 2.55 and 1 at 2.96 Å), 3 Mg at 2.98 Å and 3 Ba at 3.49 Å"}, "shortest_distances_of_other_pairs_Å": {"Zn–Zn": 3.78, "Ba–Mg": 3.95}, "lowest_mixture_of_other_formulas": [{"formula": "BaGa2", "space_group": "P6/mmm", "share_of_atoms": 0.5, "formation_energy_eV_per_atom": -0.577, "structure_is_from": "the Materials Project"}, {"formula": "MgZn2", "space_group": "P6_3/mmc", "share_of_atoms": 0.5, "formation_energy_eV_per_atom": -0.165, "structure_is_from": "the Materials Project"}], "energy_above_that_mixture_meV_per_atom": 28}, "structure": {"cell": {"a": 4.404, "c": 7.901}, "sites": [["Ba", "1a", 0, 0, 0], ["Mg", "1b", 0, 0, 0.5], ["Zn", "2d", "1/3", "2/3", 0.3226], ["Ga", "2d", "1/3", "2/3", 0.6979]], "relaxed_in": "r²SCAN", "before_relaxation": {"source": "a calculated one from the Alexandria database", "space_group": "P-3m1", "cell": {"a": 4.473, "c": 7.898}, "sites": [["Ba", "1a", 0, 0, 0], ["Mg", "1b", 0, 0, 0.5], ["Zn", "2d", "1/3", "2/3", 0.3202], ["Ga", "2d", "1/3", "2/3", 0.7012]]}}, "notes_on_the_results": {"notes": ["The formation energy is relative to bcc Ba, hcp Mg, hcp Zn and α-Ga.", "No lower state came from starting with parallel spins."]}, "run_times": {"relaxation_and_ground_state": ["The learned potential PET-MAD, first guess at the structure, which DFT may not use (6 atoms): 11 s on 4 vCPUs (AMD EPYC).", "r²SCAN single point, 5 runs (6 atoms): from 7 s (75 k-points, spin-polarised) to 17 s (847 k-points) on 4 vCPUs (AMD EPYC), summing to 54 s.", "r²SCAN relaxation (6 atoms, 375 k-points, 5 steps): 20 s on 4 vCPUs (AMD EPYC).", "r²SCAN relaxation (6 atoms, 847 k-points, 4 steps): 11 s on 16 vCPUs (AMD EPYC).", "r²SCAN single point with band energies (6 atoms, 375 k-points, bands at 202 k-points): 15 s on 4 vCPUs (AMD EPYC).", "Together these used 9.6 vCPU-minutes."]}}